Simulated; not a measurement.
{"formula": "C8H11ClCoN3O5P", "space_group": "C2/m", "property": "electric field gradients and quadrupole couplings", "method": {"name": "r²SCAN+rVV10", "program": "dft", "known_error": "In our tests on 74 crystals, none a known magnet or with a U, 83 quadrupole couplings lay typically 10% from the measured ones, but small ones can be far off, and in four salts with nearly degenerate d orbitals Fe's Mössbauer splittings were mostly 1.6 to 3 times too large."}, "notes": ["The gradients are for atoms at rest. Vzz is the tensor's principal value of largest size. A coupling is the size of eQVzz/h, for the isotope's tabulated quadrupole moment Q (Stone, IAEA, INDC(NDS)-0833, 2021). A site's number counts its element's sites in the structure's order.", "The gradients are those of the magnetic state, whose order, uneven filling of the orbitals or slight distortion can give a site a gradient or an asymmetry that the structure's symmetry forbids. Where it makes a site's atoms differ, the largest is given. An NQR line leaves out the hyperfine field of that order, which would split it.", "Our tests had no ²H, and no ¹⁴N in a molecule. Where water or a CH₃, NH₃ or NH₄ group turns, a measured coupling is an average, and can be far smaller.", "The remaining notes are on the crystal's structure and ground state.", "Without a U, the gap in r²SCAN+rVV10 of a compound with moments on an open d shell can be several times too narrow.", "r²SCAN+rVV10 can choose the wrong magnetic order, or give one to a crystal that really has none."], "caution": "Some of these results are doubtful; see the notes after them.", "values": {"sites": {"Co": {"Vzz_1e21_V_per_m2": -15.2, "asymmetry": 0.3, "isotope": "59Co", "quadrupole_coupling_size_MHz": 154, "highest_NQR_line_MHz": 32.8}, "C1": {"Vzz_1e21_V_per_m2": -3.33, "asymmetry": 0.41}, "C2": {"Vzz_1e21_V_per_m2": 2.56, "asymmetry": 0.1}, "C3": {"Vzz_1e21_V_per_m2": 2.42, "asymmetry": 0.32}, "C4": {"Vzz_1e21_V_per_m2": 3.39, "asymmetry": 0.1}, "C5": {"Vzz_1e21_V_per_m2": -2.59, "asymmetry": 0.04}, "P": {"Vzz_1e21_V_per_m2": 2.69, "asymmetry": 0.04}, "O1": {"Vzz_1e21_V_per_m2": 10.4, "asymmetry": 0.79, "isotope": "17O", "quadrupole_coupling_size_MHz": 6.45, "highest_NQR_line_MHz": 1.76}, "O2": {"Vzz_1e21_V_per_m2": -12.0, "asymmetry": 0.92, "isotope": "17O", "quadrupole_coupling_size_MHz": 7.41, "highest_NQR_line_MHz": 1.99}, "O3": {"Vzz_1e21_V_per_m2": -16.2, "asymmetry": 0.76, "isotope": "17O", "quadrupole_coupling_size_MHz": 10.0, "highest_NQR_line_MHz": 2.75}, "O4": {"Vzz_1e21_V_per_m2": 8.27, "asymmetry": 0.27, "isotope": "17O", "quadrupole_coupling_size_MHz": 5.12, "highest_NQR_line_MHz": 1.51}, "N1": {"Vzz_1e21_V_per_m2": -4.52, "asymmetry": 0.11, "isotope": "14N", "quadrupole_coupling_size_MHz": 2.23, "highest_NQR_line_MHz": 1.74}, "N2": {"Vzz_1e21_V_per_m2": -7.02, "asymmetry": 0.85, "isotope": "14N", "quadrupole_coupling_size_MHz": 3.47, "highest_NQR_line_MHz": 3.34}, "H1": {"Vzz_1e21_V_per_m2": 1.86, "asymmetry": 0.11, "isotope": "2H", "quadrupole_coupling_size_MHz": 0.129, "highest_NQR_line_MHz": 0.1}, "H2": {"Vzz_1e21_V_per_m2": 2.84, "asymmetry": 0.09, "isotope": "2H", "quadrupole_coupling_size_MHz": 0.196, "highest_NQR_line_MHz": 0.152}, "H3": {"Vzz_1e21_V_per_m2": 2.81, "asymmetry": 0.07, "isotope": "2H", "quadrupole_coupling_size_MHz": 0.194, "highest_NQR_line_MHz": 0.149}, "H4": {"Vzz_1e21_V_per_m2": 4.32, "asymmetry": 0.12, "isotope": "2H", "quadrupole_coupling_size_MHz": 0.298, "highest_NQR_line_MHz": 0.233}, "H5": {"Vzz_1e21_V_per_m2": 2.8, "asymmetry": 0.09, "isotope": "2H", "quadrupole_coupling_size_MHz": 0.193, "highest_NQR_line_MHz": 0.149}, "H6": {"Vzz_1e21_V_per_m2": 3.32, "asymmetry": 0.09, "isotope": "2H", "quadrupole_coupling_size_MHz": 0.229, "highest_NQR_line_MHz": 0.178}, "Cl": {"Vzz_1e21_V_per_m2": -6.51, "asymmetry": 0.15, "Vzz_axis": "along c", "isotope": "35Cl", "quadrupole_coupling_size_MHz": 12.9, "highest_NQR_line_MHz": 6.45}}}, "structure": {"cell": {"a": 20.755, "b": 7.373, "c": 8.321, "beta": 100.53}, "sites": [["Co", "4e", 0.25, 0.25, 0], ["C", "4i", 0.0286, 0, 0.2135], ["C", "4i", 0.0974, 0, 0.715], ["C", "8j", 0.002, 0.1642, 0.7657], ["C", "8j", 0.0648, 0.163, 0.7301], ["C", "8j", 0.1264, 0.1466, 0.1336], ["P", "4i", 0.1815, 0, 0.6875], ["O", "4i", 0.1751, 0, 0.4965], ["O", "4i", 0.2836, 0, 0.4002], ["O", "4i", 0.3994, 0, 0.6423], ["O", "8j", 0.214, 0.1738, 0.7592], ["N", "4i", 0.0908, 0, 0.1646], ["N", "8j", 0.18, 0.0927, 0.086], ["H", "4i", 0.2195, 0, 0.4573], ["H", "8j", 0.0218, 0.2926, 0.2224], ["H", "8j", 0.0895, 0.291, 0.72], ["H", "8j", 0.1259, 0.3998, 0.4107], ["H", "8j", 0.1131, 0.2866, 0.1448], ["H", "8j", 0.2137, 0.3922, 0.6677], ["Cl", "4i", 0.3265, 0, 0.0404]], "relaxed_in": "r²SCAN+rVV10", "starting_structure": "a measured one from the Crystallography Open Database"}, "ground_state": {"method": "r²SCAN+rVV10", "program": "dft", "energy_above_hull_meV_per_atom": 214, "magnetic_order": "ferromagnetic", "kind_of_order_is_decided_in_this_method": false}, "notes_on_the_results": {"notes": ["By Löwdin's projections, Cl's p orbital along the axis of Vzz holds 1.94 electrons, and the two across it 1.85 each on average. These counts move charge from anions to cations, so they compare only between sites with like neighbours, and to about 0.03 electron. In our tests an imbalance of under 0.2 electron followed the gradient poorly.", "Where the asymmetry is near 1, Vzz's sign and axis say little.", "The remaining notes are on the crystal's structure and ground state.", "The magnetic order is undecided, since the lowest states are too close to rank with confidence."]}, "run_times": {"this_property": ["r²SCAN+rVV10 single point with electric field gradients (60 atoms, 72 k-points, spin-polarised): 3.3 min on 16 vCPUs (AMD EPYC).", "r²SCAN+rVV10 single point (60 atoms, 72 k-points, spin-polarised): 3.0 min on 16 vCPUs (AMD EPYC).", "Together these used 1.7 vCPU-hours."]}}